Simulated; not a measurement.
{"material": "amorphous Si₀.₈Ge₀.₂O₂ on GaN", "family": "amorphous insulators on GaN and silicon carbide", "design": {"channel": "GaN", "host": "Si", "guest": "Ge", "share": 0.2, "nitrogen": 0}, "what": "one periodic stack of amorphous Si₀.₈Ge₀.₂O₂ and GaN(0001), with two interfaces", "formula": "Ga120Ge8H18N120O89Si32", "method": "Quenched from the melt with the learned potential PET-MAD, and partly relaxed in r²SCAN with the channel's inner planes held. The barriers use this stack's line-up, HSE06 edges for the channel, and dielectric-dependent PBE0 edges for the vibrating glass. The channel is two mirrored halves, whose backs are capped with hydrogen and face each other across a gap.", "check_against_measurements": {"summary": "Barriers for holes were compared with 18 photoemission values from three groups, mostly of simple oxides on GaN. A change of insulator within one group's values was 0.63 eV off, against 1.03 eV for predicting no change, but among the metal oxides alone it was hardly better than predicting no change. Barriers for electrons failed the same check (1.6 eV off, no better than no change), and oxynitrides, the interface's own dipole and the other properties are unchecked.", "properties": {"barrier for holes": {"bar": "missed, with an error in a change of 0.63 eV, where 0.5 was allowed and predicting no change gives 1.03", "least_change_taken_as_resolved": "0.65 eV"}}, "failed": {"barrier for electrons": "an error in a change of 1.63 eV, against a bar of 0.50 and 1.60 for predicting no change"}}, "known_limit": "Against 12 measured cases on GaN and SiC, ten of this method's conduction edges were within about 0.8 eV, as often high as low. MgO's was about 3 eV too low, and that of an oxide of Al and Ti 1.5 eV too high. So a change in the barrier for electrons between insulators was no better than predicting none.", "caveats": ["By our own rule, a cell is partly crystallised if its cations' strongest Bragg peak is over half a perfect crystal's. Glassy ones have 0.15 to 0.4 of it, and some lie between.", "The hybrid's gaps of these glasses can miss those of real films by about 2 eV either way. Silica's is 9.9 eV against a measured 8.9 (Afanas'ev and Stesmans, 2000), and MgO's barriers on GaN are 2.3 eV for holes and 0.1 for electrons, against a measured 1.2 and 2.8 (Supardan and colleagues, 2019)."], "against_photoemission": "This very pair wasn't compared. In the check's SiO₂ on GaN, the barrier for holes is within 0.1 eV of the median of 2 series of measurements (whose values span 1.2 eV). This design may miss by another amount.", "quench_ps": 13.8, "partly_crystallised": false, "strongest_bragg_peak_of_the_cations": 0.244, "barriers_ev": {"electrons": 2.642, "holes": 3.09}, "r2scan_gap_at_one_k_point_ev": 2.181, "largest_force_left_ev_angstrom": 0.151, "structure_from_learned_potential": {"lattice_angstrom": [[9.567, 5.524, 0.0], [-9.567, 5.524, 0.0], [0.0, 0.0, 46.451]], "sites_fractional": [["Ga", 0.0037, 0.5097, 0.6041], ["Ga", 0.1604, 0.8208, 0.6023], ["Ga", 0.9922, 0.9928, 0.6032], ["Ga", 0.1644, 0.3295, 0.6042], ["Ga", 0.3434, 0.6698, 0.603], ["Ga", 0.3288, 0.1617, 0.6024], ["Ga", 0.4943, 0.4962, 0.6032], ["Ga", 0.6635, 0.8404, 0.6027], ["Ga", 0.4908, 0.9981, 0.6043], ["Ga", 0.6706, 0.3331, 0.6052], ["Ga", 0.8274, 0.6624, 0.6062], ["Ga", 0.8355, 0.165, 0.6036], ["N", 0.1755, 0.6628, 0.5884], ["N", 0.3226, 0.9952, 0.5891], ["N", 0.1617, 0.1608, 0.5903], ["N", 0.3309, 0.4955, 0.5897], ["N", 0.4997, 0.8403, 0.5886], ["N", 0.4998, 0.3299, 0.5911], ["N", 0.6613, 0.6677, 0.5916], ["N", 0.8322, 0.9997, 0.5878], ["N", 0.664, 0.1626, 0.5911], ["N", 0.8342, 0.4996, 0.5905], ["N", 0.994, 0.8258, 0.5904], ["N", 0.0017, 0.3391, 0.5915], ["Ga", 0.1681, 0.6658, 0.5473], ["Ga", 0.332, 0.9991, 0.5475], ["Ga", 0.1655, 0.1656, 0.5481], ["Ga", 0.3329, 0.4996, 0.548], ["Ga", 0.5001, 0.8346, 0.5475], ["Ga", 0.5006, 0.333, 0.5483], ["Ga", 0.6665, 0.6674, 0.5488], ["Ga", 0.8332, 0.0001, 0.5472], ["Ga", 0.6663, 0.1655, 0.5488], ["Ga", 0.8337, 0.5001, 0.5485], ["Ga", 0.9987, 0.8322, 0.5484], ["Ga", 0.0005, 0.3345, 0.5487], ["N", 0.0, 0.5, 0.5343], ["N", 0.1667, 0.8333, 0.5343], ["N", 0.0, 0.0, 0.5343], ["N", 0.1667, 0.3333, 0.5343], ["N", 0.3333, 0.6667, 0.5343], ["N", 0.3333, 0.1667, 0.5343], ["N", 0.5, 0.5, 0.5343], ["N", 0.6667, 0.8333, 0.5343], ["N", 0.5, 0.0, 0.5343], ["N", 0.6667, 0.3333, 0.5343], ["N", 0.8333, 0.6667, 0.5343], ["N", 0.8333, 0.1667, 0.5343], ["Ga", 0.0, 0.5, 0.4922], ["Ga", 0.1667, 0.8333, 0.4922], ["Ga", 0.0, 0.0, 0.4922], ["Ga", 0.1667, 0.3333, 0.4922], ["Ga", 0.3333, 0.6667, 0.4922], ["Ga", 0.3333, 0.1667, 0.4922], ["Ga", 0.5, 0.5, 0.4922], ["Ga", 0.6667, 0.8333, 0.4922], ["Ga", 0.5, 0.0, 0.4922], ["Ga", 0.6667, 0.3333, 0.4922], ["Ga", 0.8333, 0.6667, 0.4922], ["Ga", 0.8333, 0.1667, 0.4922], ["N", 0.1667, 0.6667, 0.4784], ["N", 0.3333, 1.0, 0.4784], ["N", 0.1667, 0.1667, 0.4784], ["N", 0.3333, 0.5, 0.4784], ["N", 0.5, 0.8333, 0.4784], ["N", 0.5, 0.3333, 0.4784], ["N", 0.6667, 0.6667, 0.4784], ["N", 0.8333, 1.0, 0.4784], ["N", 0.6667, 0.1667, 0.4784], ["N", 0.8333, 0.5, 0.4784], ["N", 0.0, 0.8333, 0.4784], ["N", 1.0, 0.3333, 0.4784], ["Ga", 0.1667, 0.6667, 0.4363], ["Ga", 0.3333, 1.0, 0.4363], ["Ga", 0.1667, 0.1667, 0.4363], ["Ga", 0.3333, 0.5, 0.4363], ["Ga", 0.5, 0.8333, 0.4363], ["Ga", 0.5, 0.3333, 0.4363], ["Ga", 0.6667, 0.6667, 0.4363], ["Ga", 0.8333, 1.0, 0.4363], ["Ga", 0.6667, 0.1667, 0.4363], ["Ga", 0.8333, 0.5, 0.4363], ["Ga", 0.0, 0.8333, 0.4363], ["Ga", 1.0, 0.3333, 0.4363], ["N", 0.0, 0.5, 0.4225], ["N", 0.1667, 0.8333, 0.4225], ["N", 0.0, 0.0, 0.4225], ["N", 0.1667, 0.3333, 0.4225], ["N", 0.3333, 0.6667, 0.4225], ["N", 0.3333, 0.1667, 0.4225], ["N", 0.5, 0.5, 0.4225], ["N", 0.6667, 0.8333, 0.4225], ["N", 0.5, 0.0, 0.4225], ["N", 0.6667, 0.3333, 0.4225], ["N", 0.8333, 0.6667, 0.4225], ["N", 0.8333, 0.1667, 0.4225], ["Ga", 0.0, 0.5, 0.3804], ["Ga", 0.1667, 0.8333, 0.3804], ["Ga", 0.0, 0.0, 0.3804], ["Ga", 0.1667, 0.3333, 0.3804], ["Ga", 0.3333, 0.6667, 0.3804], ["Ga", 0.3333, 0.1667, 0.3804], ["Ga", 0.5, 0.5, 0.3804], ["Ga", 0.6667, 0.8333, 0.3804], ["Ga", 0.5, 0.0, 0.3804], ["Ga", 0.6667, 0.3333, 0.3804], ["Ga", 0.8333, 0.6667, 0.3804], ["Ga", 0.8333, 0.1667, 0.3804], ["N", 0.1667, 0.6667, 0.3666], ["N", 0.3333, 1.0, 0.3666], ["N", 0.1667, 0.1667, 0.3666], ["N", 0.3333, 0.5, 0.3666], ["N", 0.5, 0.8333, 0.3666], ["N", 0.5, 0.3333, 0.3666], ["N", 0.6667, 0.6667, 0.3666], ["N", 0.8333, 1.0, 0.3666], ["N", 0.6667, 0.1667, 0.3666], ["N", 0.8333, 0.5, 0.3666], ["N", 0.0, 0.8333, 0.3666], ["N", 1.0, 0.3333, 0.3666], ["H", 0.3333, 1.0, 0.3446], ["H", 0.1667, 0.1667, 0.3446], ["H", 0.3333, 0.5, 0.3446], ["H", 0.5, 0.8333, 0.3446], ["H", 0.6667, 0.6667, 0.3446], ["H", 0.6667, 0.1667, 0.3446], ["H", 0.8333, 0.5, 0.3446], ["H", 0.0, 0.8333, 0.3446], ["H", 1.0, 0.3333, 0.3446], ["Ga", 0.9994, 0.5159, 0.9989], ["Ga", 0.1806, 0.8365, 0.0002], ["Ga", 0.014, 0.0069, 0.9967], ["Ga", 0.164, 0.3383, 0.0005], ["Ga", 0.3353, 0.6696, 0.9995], ["Ga", 0.3191, 0.1593, 0.9999], ["Ga", 0.5, 0.5018, 0.9992], ["Ga", 0.6705, 0.8363, 0.0009], ["Ga", 0.5009, 0.0073, 0.9988], ["Ga", 0.6733, 0.3428, 0.0032], ["Ga", 0.8354, 0.6747, 0.0023], ["Ga", 0.8367, 0.1786, 0.9991], ["N", 0.1736, 0.6702, 0.0147], ["N", 0.3413, 0.009, 0.0152], ["N", 0.1641, 0.1732, 0.015], ["N", 0.3337, 0.5018, 0.0135], ["N", 0.5044, 0.8413, 0.0123], ["N", 0.4948, 0.3309, 0.0116], ["N", 0.6648, 0.6693, 0.0147], ["N", 0.8402, 0.0058, 0.0114], ["N", 0.6686, 0.1699, 0.014], ["N", 0.8351, 0.51, 0.0162], ["N", 0.0114, 0.8422, 0.0131], ["N", 0.0001, 0.3467, 0.0133], ["Ga", 0.1674, 0.6668, 0.0559], ["Ga", 0.3348, 0.0014, 0.0563], ["Ga", 0.1659, 0.1669, 0.0561], ["Ga", 0.3331, 0.5001, 0.0554], ["Ga", 0.5002, 0.8346, 0.0552], ["Ga", 0.4983, 0.3326, 0.0551], ["Ga", 0.6661, 0.6665, 0.0562], ["Ga", 0.8354, 0.0014, 0.0547], ["Ga", 0.6669, 0.1661, 0.0558], ["Ga", 0.8347, 0.5016, 0.0569], ["Ga", 0.0026, 0.8358, 0.0553], ["Ga", 0.0001, 0.3358, 0.0553], ["N", 0.0, 0.5, 0.0697], ["N", 0.1667, 0.8333, 0.0697], ["N", 0.0, 0.0, 0.0697], ["N", 0.1667, 0.3333, 0.0697], ["N", 0.3333, 0.6667, 0.0697], ["N", 0.3333, 0.1667, 0.0697], ["N", 0.5, 0.5, 0.0697], ["N", 0.6667, 0.8333, 0.0697], ["N", 0.5, 0.0, 0.0697], ["N", 0.6667, 0.3333, 0.0697], ["N", 0.8333, 0.6667, 0.0697], ["N", 0.8333, 0.1667, 0.0697], ["Ga", 0.0, 0.5, 0.1118], ["Ga", 0.1667, 0.8333, 0.1118], ["Ga", 0.0, 0.0, 0.1118], ["Ga", 0.1667, 0.3333, 0.1118], ["Ga", 0.3333, 0.6667, 0.1118], ["Ga", 0.3333, 0.1667, 0.1118], ["Ga", 0.5, 0.5, 0.1118], ["Ga", 0.6667, 0.8333, 0.1118], ["Ga", 0.5, 0.0, 0.1118], ["Ga", 0.6667, 0.3333, 0.1118], ["Ga", 0.8333, 0.6667, 0.1118], ["Ga", 0.8333, 0.1667, 0.1118], ["N", 0.1667, 0.6667, 0.1256], ["N", 0.3333, 1.0, 0.1256], ["N", 0.1667, 0.1667, 0.1256], ["N", 0.3333, 0.5, 0.1256], ["N", 0.5, 0.8333, 0.1256], ["N", 0.5, 0.3333, 0.1256], ["N", 0.6667, 0.6667, 0.1256], ["N", 0.8333, 1.0, 0.1256], ["N", 0.6667, 0.1667, 0.1256], ["N", 0.8333, 0.5, 0.1256], ["N", 0.0, 0.8333, 0.1256], ["N", 1.0, 0.3333, 0.1256], ["Ga", 0.1667, 0.6667, 0.1677], ["Ga", 0.3333, 1.0, 0.1677], ["Ga", 0.1667, 0.1667, 0.1677], ["Ga", 0.3333, 0.5, 0.1677], ["Ga", 0.5, 0.8333, 0.1677], ["Ga", 0.5, 0.3333, 0.1677], ["Ga", 0.6667, 0.6667, 0.1677], ["Ga", 0.8333, 1.0, 0.1677], ["Ga", 0.6667, 0.1667, 0.1677], ["Ga", 0.8333, 0.5, 0.1677], ["Ga", 0.0, 0.8333, 0.1677], ["Ga", 1.0, 0.3333, 0.1677], ["N", 0.0, 0.5, 0.1815], ["N", 0.1667, 0.8333, 0.1815], ["N", 0.0, 0.0, 0.1815], ["N", 0.1667, 0.3333, 0.1815], ["N", 0.3333, 0.6667, 0.1815], ["N", 0.3333, 0.1667, 0.1815], ["N", 0.5, 0.5, 0.1815], ["N", 0.6667, 0.8333, 0.1815], ["N", 0.5, 0.0, 0.1815], ["N", 0.6667, 0.3333, 0.1815], ["N", 0.8333, 0.6667, 0.1815], ["N", 0.8333, 0.1667, 0.1815], ["Ga", 0.0, 0.5, 0.2236], ["Ga", 0.1667, 0.8333, 0.2236], ["Ga", 0.0, 0.0, 0.2236], ["Ga", 0.1667, 0.3333, 0.2236], ["Ga", 0.3333, 0.6667, 0.2236], ["Ga", 0.3333, 0.1667, 0.2236], ["Ga", 0.5, 0.5, 0.2236], ["Ga", 0.6667, 0.8333, 0.2236], ["Ga", 0.5, 0.0, 0.2236], ["Ga", 0.6667, 0.3333, 0.2236], ["Ga", 0.8333, 0.6667, 0.2236], ["Ga", 0.8333, 0.1667, 0.2236], ["N", 0.1667, 0.6667, 0.2374], ["N", 0.3333, 1.0, 0.2374], ["N", 0.1667, 0.1667, 0.2374], ["N", 0.3333, 0.5, 0.2374], ["N", 0.5, 0.8333, 0.2374], ["N", 0.5, 0.3333, 0.2374], ["N", 0.6667, 0.6667, 0.2374], ["N", 0.8333, 1.0, 0.2374], ["N", 0.6667, 0.1667, 0.2374], ["N", 0.8333, 0.5, 0.2374], ["N", 0.0, 0.8333, 0.2374], ["N", 1.0, 0.3333, 0.2374], ["H", 0.3333, 1.0, 0.2594], ["H", 0.1667, 0.1667, 0.2594], ["H", 0.3333, 0.5, 0.2594], ["H", 0.5, 0.8333, 0.2594], ["H", 0.6667, 0.6667, 0.2594], ["H", 0.6667, 0.1667, 0.2594], ["H", 0.8333, 0.5, 0.2594], ["H", 0.0, 0.8333, 0.2594], ["H", 1.0, 0.3333, 0.2594], ["Si", 0.168, 0.6941, 0.7552], ["O", 0.3012, 0.2992, 0.6929], ["Si", 0.2141, 0.9527, 0.9444], ["O", 0.853, 0.3231, 0.8034], ["O", 0.8275, 0.9795, 0.6887], ["O", 0.3561, 0.2429, 0.783], ["O", 0.4715, 0.2816, 0.8752], ["O", 0.5048, 0.7008, 0.8226], ["O", 0.9301, 0.0235, 0.9526], ["O", 0.6348, 0.1793, 0.9089], ["O", 0.1691, 0.2974, 0.8616], ["O", 0.0711, 0.6979, 0.6334], ["Ge", 0.137, 0.6401, 0.855], ["O", 0.5348, 0.8538, 0.8652], ["O", 0.6063, 0.1956, 0.7811], ["Si", 0.9879, 0.1995, 0.946], ["Si", 0.189, 0.3092, 0.7148], ["Ge", 0.5731, 0.0083, 0.9226], ["O", 0.3722, 0.0563, 0.7524], ["Si", 0.7854, 0.9092, 0.9356], ["O", 0.4756, 0.4482, 0.6456], ["O", 0.6526, 0.6417, 0.7877], ["O", 0.0172, 0.6155, 0.8251], ["O", 0.2623, 0.267, 0.9098], ["O", 0.986, 0.6927, 0.6859], ["Ge", 0.3885, 0.2196, 0.9083], ["O", 0.3364, 0.1667, 0.6478], ["Si", 0.5234, 0.5767, 0.8102], ["O", 0.9309, 0.9716, 0.8027], ["O", 0.4857, 0.6658, 0.9076], ["O", 0.2378, 0.7743, 0.7848], ["O", 0.7492, 0.1709, 0.6841], ["Si", 0.5909, 0.3923, 0.8537], ["Si", 0.0933, 0.8337, 0.7035], ["O", 0.4595, 0.9155, 0.8143], ["O", 0.1592, 0.4304, 0.7046], ["Si", 0.7064, 0.3235, 0.8013], ["O", 0.7534, 0.5784, 0.6413], ["O", 0.8527, 0.5805, 0.9188], ["O", 0.0611, 0.0394, 0.8846], ["Si", 0.7664, 0.6131, 0.7723], ["O", 0.2696, 0.6638, 0.7354], ["O", 0.6749, 0.9064, 0.6407], ["O", 0.6645, 0.2962, 0.6437], ["Si", 0.0932, 0.2954, 0.8318], ["O", 0.1944, 0.0593, 0.9671], ["O", 0.9373, 0.1666, 0.8365], ["Si", 0.5401, 0.1584, 0.7495], ["O", 0.005, 0.5601, 0.8803], ["O", 0.8259, 0.8362, 0.9106], ["O", 0.0167, 0.9208, 0.7077], ["Si", 0.1215, 0.2053, 0.8912], ["O", 0.5046, 0.5176, 0.9597], ["Ge", 0.5218, 0.7603, 0.6681], ["O", 0.6575, 0.8094, 0.9582], ["O", 0.8424, 0.7115, 0.9641], ["Si", 0.2625, 0.598, 0.7038], ["O", 0.2045, 0.3151, 0.6418], ["Si", 0.8826, 0.5992, 0.885], ["Si", 0.9356, 0.0033, 0.7143], ["Si", 0.2795, 0.0769, 0.7769], ["O", 0.066, 0.8283, 0.9321], ["O", 0.7586, 0.4798, 0.7886], ["O", 0.0421, 0.5405, 0.7666], ["O", 0.4031, 0.9674, 0.64], ["Si", 0.9569, 0.923, 0.7721], ["O", 0.8345, 0.9039, 0.8555], ["O", 0.2374, 0.8166, 0.8448], ["Si", 0.9451, 0.6768, 0.9456], ["O", 0.1129, 0.4525, 0.827], ["O", 0.9411, 0.9515, 0.641], ["O", 0.74, 0.3737, 0.9659], ["O", 0.602, 0.4657, 0.6911], ["Si", 0.6312, 0.5577, 0.6628], ["O", 0.0159, 0.6064, 0.9645], ["Si", 0.9214, 0.8866, 0.8816], ["O", 0.7175, 0.9884, 0.9183], ["Si", 0.3636, 0.0412, 0.6649], ["O", 0.1227, 0.017, 0.765], ["O", 0.8721, 0.9514, 0.7465], ["O", 0.7018, 0.967, 0.8186], ["O", 0.3561, 0.6709, 0.9603], ["O", 0.6041, 0.0772, 0.732], ["O", 0.2264, 0.9316, 0.6826], ["Ge", 0.7897, 0.3326, 0.6697], ["O", 0.7414, 0.5752, 0.7385], ["Ge", 0.0032, 0.4862, 0.8025], ["O", 0.4104, 0.6794, 0.6389], ["O", 0.4897, 0.117, 0.6875], ["Ge", 0.6296, 0.2541, 0.9423], ["O", 0.5364, 0.9033, 0.6877], ["O", 0.4149, 0.6327, 0.6946], ["O", 0.2791, 0.0066, 0.8071], ["Si", 0.6825, 0.4418, 0.7173], ["O", 0.3843, 0.4898, 0.7913], ["O", 0.555, 0.0702, 0.958], ["Si", 0.4231, 0.7491, 0.8889], ["O", 0.6475, 0.7059, 0.6693], ["O", 0.2475, 0.3415, 0.7471], ["Ge", 0.4839, 0.6473, 0.9452], ["Si", 0.8543, 0.0029, 0.8284], ["O", 0.1927, 0.6516, 0.6797], ["O", 0.31, 0.0402, 0.9165], ["Si", 0.8382, 0.0039, 0.6539], ["Si", 0.3258, 0.31, 0.6587], ["O", 0.8587, 0.209, 0.9595], ["O", 0.8873, 0.1584, 0.6407], ["O", 0.9544, 0.4591, 0.6535], ["O", 0.1467, 0.2659, 0.8015], ["O", 0.4207, 0.8633, 0.9115], ["Si", 0.2815, 0.3355, 0.7804], ["O", 0.2747, 0.8775, 0.9649], ["O", 0.735, 0.4997, 0.8695], ["O", 0.8034, 0.4222, 0.702], ["O", 0.9131, 0.759, 0.7742], ["O", 0.2751, 0.6365, 0.8746], ["Si", 0.0507, 0.6253, 0.6645], ["Si", 0.5973, 0.0616, 0.6973], ["O", 0.5739, 0.3042, 0.7346], ["O", 0.1322, 0.2938, 0.9622], ["O", 0.6266, 0.3024, 0.8313], ["O", 0.0431, 0.1679, 0.7144], ["O", 0.5372, 0.4828, 0.8353], ["Si", 0.5496, 0.859, 0.8305], ["Si", 0.2983, 0.8739, 0.813], ["O", 0.9472, 0.7596, 0.8736], ["O", 0.4989, 0.2962, 0.9376], ["O", 0.1244, 0.7838, 0.7341], ["O", 0.0082, 0.2194, 0.9112]]}, "structure_after_r2scan": {"lattice_angstrom": [[9.567, 5.524, 0.0], [-9.567, 5.524, 0.0], [0.0, 0.0, 46.451]], "sites_fractional": [["Ga", 0.0042, 0.5074, 0.604], ["Ga", 0.1612, 0.8163, 0.6032], ["Ga", 0.9928, 0.9921, 0.6041], ["Ga", 0.166, 0.3277, 0.6046], ["Ga", 0.3437, 0.666, 0.603], ["Ga", 0.3282, 0.1592, 0.6021], ["Ga", 0.4952, 0.4945, 0.6038], ["Ga", 0.6632, 0.838, 0.6036], ["Ga", 0.4877, 0.9942, 0.6044], ["Ga", 0.6696, 0.329, 0.6056], ["Ga", 0.8259, 0.6571, 0.6056], ["Ga", 0.8341, 0.1639, 0.6037], ["N", 0.1772, 0.6613, 0.5881], ["N", 0.3218, 0.9929, 0.589], ["N", 0.1617, 0.1589, 0.5903], ["N", 0.3315, 0.4923, 0.5897], ["N", 0.5001, 0.838, 0.589], ["N", 0.4997, 0.3279, 0.5914], ["N", 0.6613, 0.6659, 0.5917], ["N", 0.8322, 0.9984, 0.5887], ["N", 0.6621, 0.1588, 0.591], ["N", 0.8331, 0.4952, 0.5902], ["N", 0.9949, 0.8242, 0.5915], ["N", 0.0021, 0.3356, 0.5918], ["Ga", 0.1684, 0.6659, 0.5472], ["Ga", 0.332, 0.9989, 0.5474], ["Ga", 0.1655, 0.1655, 0.5482], ["Ga", 0.3329, 0.4991, 0.548], ["Ga", 0.5002, 0.8345, 0.5478], ["Ga", 0.5008, 0.3329, 0.5485], ["Ga", 0.6662, 0.6672, 0.5488], ["Ga", 0.8331, 0.9999, 0.5477], ["Ga", 0.6659, 0.1651, 0.5488], ["Ga", 0.8334, 0.4993, 0.5484], ["Ga", 0.999, 0.8322, 0.5488], ["Ga", 0.0008, 0.3343, 0.5488], ["N", 0.0, 0.5, 0.5343], ["N", 0.1667, 0.8333, 0.5343], ["N", 0.0, 0.0, 0.5343], ["N", 0.1667, 0.3333, 0.5343], ["N", 0.3333, 0.6667, 0.5343], ["N", 0.3333, 0.1667, 0.5343], ["N", 0.5, 0.5, 0.5343], ["N", 0.6667, 0.8333, 0.5343], ["N", 0.5, 0.0, 0.5343], ["N", 0.6667, 0.3333, 0.5343], ["N", 0.8333, 0.6667, 0.5343], ["N", 0.8333, 0.1667, 0.5343], ["Ga", 0.0, 0.5, 0.4922], ["Ga", 0.1667, 0.8333, 0.4922], ["Ga", 0.0, 0.0, 0.4922], ["Ga", 0.1667, 0.3333, 0.4922], ["Ga", 0.3333, 0.6667, 0.4922], ["Ga", 0.3333, 0.1667, 0.4922], ["Ga", 0.5, 0.5, 0.4922], ["Ga", 0.6667, 0.8333, 0.4922], ["Ga", 0.5, 0.0, 0.4922], ["Ga", 0.6667, 0.3333, 0.4922], ["Ga", 0.8333, 0.6667, 0.4922], ["Ga", 0.8333, 0.1667, 0.4922], ["N", 0.1667, 0.6667, 0.4784], ["N", 0.3333, 1.0, 0.4784], ["N", 0.1667, 0.1667, 0.4784], ["N", 0.3333, 0.5, 0.4784], ["N", 0.5, 0.8333, 0.4784], ["N", 0.5, 0.3333, 0.4784], ["N", 0.6667, 0.6667, 0.4784], ["N", 0.8333, 1.0, 0.4784], ["N", 0.6667, 0.1667, 0.4784], ["N", 0.8333, 0.5, 0.4784], ["N", 0.0, 0.8333, 0.4784], ["N", 1.0, 0.3333, 0.4784], ["Ga", 0.1667, 0.6667, 0.4363], ["Ga", 0.3333, 1.0, 0.4363], ["Ga", 0.1667, 0.1667, 0.4363], ["Ga", 0.3333, 0.5, 0.4363], ["Ga", 0.5, 0.8333, 0.4363], ["Ga", 0.5, 0.3333, 0.4363], ["Ga", 0.6667, 0.6667, 0.4363], ["Ga", 0.8333, 1.0, 0.4363], ["Ga", 0.6667, 0.1667, 0.4363], ["Ga", 0.8333, 0.5, 0.4363], ["Ga", 0.0, 0.8333, 0.4363], ["Ga", 1.0, 0.3333, 0.4363], ["N", 0.0, 0.5, 0.4225], ["N", 0.1667, 0.8333, 0.4225], ["N", 0.0, 0.0, 0.4225], ["N", 0.1667, 0.3333, 0.4225], ["N", 0.3333, 0.6667, 0.4225], ["N", 0.3333, 0.1667, 0.4225], ["N", 0.5, 0.5, 0.4225], ["N", 0.6667, 0.8333, 0.4225], ["N", 0.5, 0.0, 0.4225], ["N", 0.6667, 0.3333, 0.4225], ["N", 0.8333, 0.6667, 0.4225], ["N", 0.8333, 0.1667, 0.4225], ["Ga", 0.0, 0.5, 0.3804], ["Ga", 0.1667, 0.8333, 0.3804], ["Ga", 0.0, 0.0, 0.3804], ["Ga", 0.1667, 0.3333, 0.3804], ["Ga", 0.3333, 0.6667, 0.3804], ["Ga", 0.3333, 0.1667, 0.3804], ["Ga", 0.5, 0.5, 0.3804], ["Ga", 0.6667, 0.8333, 0.3804], ["Ga", 0.5, 0.0, 0.3804], ["Ga", 0.6667, 0.3333, 0.3804], ["Ga", 0.8333, 0.6667, 0.3804], ["Ga", 0.8333, 0.1667, 0.3804], ["N", 0.1667, 0.6667, 0.3666], ["N", 0.3333, 1.0, 0.3666], ["N", 0.1667, 0.1667, 0.3666], ["N", 0.3333, 0.5, 0.3666], ["N", 0.5, 0.8333, 0.3666], ["N", 0.5, 0.3333, 0.3666], ["N", 0.6667, 0.6667, 0.3666], ["N", 0.8333, 1.0, 0.3666], ["N", 0.6667, 0.1667, 0.3666], ["N", 0.8333, 0.5, 0.3666], ["N", 0.0, 0.8333, 0.3666], ["N", 1.0, 0.3333, 0.3666], ["H", 0.3333, 1.0, 0.3446], ["H", 0.1667, 0.1667, 0.3446], ["H", 0.3333, 0.5, 0.3446], ["H", 0.5, 0.8333, 0.3446], ["H", 0.6667, 0.6667, 0.3446], ["H", 0.6667, 0.1667, 0.3446], ["H", 0.8333, 0.5, 0.3446], ["H", 0.0, 0.8333, 0.3446], ["H", 1.0, 0.3333, 0.3446], ["Ga", 0.999, 0.514, 0.9991], ["Ga", 0.1792, 0.8345, 0.0004], ["Ga", 0.0134, 0.005, 0.9973], ["Ga", 0.1627, 0.3358, 0.0003], ["Ga", 0.3344, 0.6675, 0.9998], ["Ga", 0.3184, 0.1569, 0.9996], ["Ga", 0.499, 0.4994, 0.9996], ["Ga", 0.6698, 0.8343, 0.0009], ["Ga", 0.5004, 0.0047, 0.9991], ["Ga", 0.6724, 0.3401, 0.0029], ["Ga", 0.8342, 0.6721, 0.0022], ["Ga", 0.836, 0.1765, 0.999], ["N", 0.1727, 0.6683, 0.0148], ["N", 0.3406, 0.0069, 0.0152], ["N", 0.1641, 0.1715, 0.015], ["N", 0.3325, 0.4994, 0.0136], ["N", 0.504, 0.8391, 0.0125], ["N", 0.4945, 0.3286, 0.0117], ["N", 0.6642, 0.6676, 0.0147], ["N", 0.8396, 0.0043, 0.0114], ["N", 0.6681, 0.1679, 0.014], ["N", 0.834, 0.5075, 0.0161], ["N", 0.0101, 0.8398, 0.0132], ["N", 0.9992, 0.3446, 0.0132], ["Ga", 0.1673, 0.6665, 0.056], ["Ga", 0.3348, 0.0013, 0.0563], ["Ga", 0.166, 0.167, 0.0562], ["Ga", 0.3327, 0.4997, 0.0555], ["Ga", 0.5002, 0.8344, 0.0553], ["Ga", 0.4982, 0.3322, 0.0551], ["Ga", 0.6661, 0.6665, 0.0563], ["Ga", 0.8352, 0.0012, 0.0548], ["Ga", 0.6668, 0.1659, 0.0558], ["Ga", 0.8345, 0.5013, 0.0569], ["Ga", 0.0023, 0.8354, 0.0554], ["Ga", 0.0, 0.3356, 0.0553], ["N", 0.0, 0.5, 0.0697], ["N", 0.1667, 0.8333, 0.0697], ["N", 0.0, 0.0, 0.0697], ["N", 0.1667, 0.3333, 0.0697], ["N", 0.3333, 0.6667, 0.0697], ["N", 0.3333, 0.1667, 0.0697], ["N", 0.5, 0.5, 0.0697], ["N", 0.6667, 0.8333, 0.0697], ["N", 0.5, 0.0, 0.0697], ["N", 0.6667, 0.3333, 0.0697], ["N", 0.8333, 0.6667, 0.0697], ["N", 0.8333, 0.1667, 0.0697], ["Ga", 0.0, 0.5, 0.1118], ["Ga", 0.1667, 0.8333, 0.1118], ["Ga", 0.0, 0.0, 0.1118], ["Ga", 0.1667, 0.3333, 0.1118], ["Ga", 0.3333, 0.6667, 0.1118], ["Ga", 0.3333, 0.1667, 0.1118], ["Ga", 0.5, 0.5, 0.1118], ["Ga", 0.6667, 0.8333, 0.1118], ["Ga", 0.5, 0.0, 0.1118], ["Ga", 0.6667, 0.3333, 0.1118], ["Ga", 0.8333, 0.6667, 0.1118], ["Ga", 0.8333, 0.1667, 0.1118], ["N", 0.1667, 0.6667, 0.1256], ["N", 0.3333, 1.0, 0.1256], ["N", 0.1667, 0.1667, 0.1256], ["N", 0.3333, 0.5, 0.1256], ["N", 0.5, 0.8333, 0.1256], ["N", 0.5, 0.3333, 0.1256], ["N", 0.6667, 0.6667, 0.1256], ["N", 0.8333, 1.0, 0.1256], ["N", 0.6667, 0.1667, 0.1256], ["N", 0.8333, 0.5, 0.1256], ["N", 0.0, 0.8333, 0.1256], ["N", 1.0, 0.3333, 0.1256], ["Ga", 0.1667, 0.6667, 0.1677], ["Ga", 0.3333, 1.0, 0.1677], ["Ga", 0.1667, 0.1667, 0.1677], ["Ga", 0.3333, 0.5, 0.1677], ["Ga", 0.5, 0.8333, 0.1677], ["Ga", 0.5, 0.3333, 0.1677], ["Ga", 0.6667, 0.6667, 0.1677], ["Ga", 0.8333, 1.0, 0.1677], ["Ga", 0.6667, 0.1667, 0.1677], ["Ga", 0.8333, 0.5, 0.1677], ["Ga", 0.0, 0.8333, 0.1677], ["Ga", 1.0, 0.3333, 0.1677], ["N", 0.0, 0.5, 0.1815], ["N", 0.1667, 0.8333, 0.1815], ["N", 0.0, 0.0, 0.1815], ["N", 0.1667, 0.3333, 0.1815], ["N", 0.3333, 0.6667, 0.1815], ["N", 0.3333, 0.1667, 0.1815], ["N", 0.5, 0.5, 0.1815], ["N", 0.6667, 0.8333, 0.1815], ["N", 0.5, 0.0, 0.1815], ["N", 0.6667, 0.3333, 0.1815], ["N", 0.8333, 0.6667, 0.1815], ["N", 0.8333, 0.1667, 0.1815], ["Ga", 0.0, 0.5, 0.2236], ["Ga", 0.1667, 0.8333, 0.2236], ["Ga", 0.0, 0.0, 0.2236], ["Ga", 0.1667, 0.3333, 0.2236], ["Ga", 0.3333, 0.6667, 0.2236], ["Ga", 0.3333, 0.1667, 0.2236], ["Ga", 0.5, 0.5, 0.2236], ["Ga", 0.6667, 0.8333, 0.2236], ["Ga", 0.5, 0.0, 0.2236], ["Ga", 0.6667, 0.3333, 0.2236], ["Ga", 0.8333, 0.6667, 0.2236], ["Ga", 0.8333, 0.1667, 0.2236], ["N", 0.1667, 0.6667, 0.2374], ["N", 0.3333, 1.0, 0.2374], ["N", 0.1667, 0.1667, 0.2374], ["N", 0.3333, 0.5, 0.2374], ["N", 0.5, 0.8333, 0.2374], ["N", 0.5, 0.3333, 0.2374], ["N", 0.6667, 0.6667, 0.2374], ["N", 0.8333, 1.0, 0.2374], ["N", 0.6667, 0.1667, 0.2374], ["N", 0.8333, 0.5, 0.2374], ["N", 0.0, 0.8333, 0.2374], ["N", 1.0, 0.3333, 0.2374], ["H", 0.3333, 1.0, 0.2594], ["H", 0.1667, 0.1667, 0.2594], ["H", 0.3333, 0.5, 0.2594], ["H", 0.5, 0.8333, 0.2594], ["H", 0.6667, 0.6667, 0.2594], ["H", 0.6667, 0.1667, 0.2594], ["H", 0.8333, 0.5, 0.2594], ["H", 0.0, 0.8333, 0.2594], ["H", 1.0, 0.3333, 0.2594], ["Si", 0.1575, 0.6742, 0.7536], ["O", 0.3096, 0.2938, 0.6934], ["Si", 0.2106, 0.9463, 0.9444], ["O", 0.8514, 0.3034, 0.803], ["O", 0.8266, 0.9781, 0.6902], ["O", 0.3349, 0.2276, 0.7888], ["O", 0.4648, 0.2684, 0.8742], ["O", 0.5577, 0.706, 0.8192], ["O", 0.9253, 0.0185, 0.9521], ["O", 0.6296, 0.1693, 0.9086], ["O", 0.1702, 0.2926, 0.8616], ["O", 0.0661, 0.6773, 0.6332], ["Ge", 0.1249, 0.6107, 0.8538], ["O", 0.5138, 0.8206, 0.863], ["O", 0.5973, 0.1796, 0.7818], ["Si", 0.9835, 0.1935, 0.9457], ["Si", 0.1942, 0.2932, 0.716], ["Ge", 0.5649, 0.9973, 0.9221], ["O", 0.3612, 0.0595, 0.7533], ["Si", 0.7809, 0.9029, 0.9353], ["O", 0.4781, 0.439, 0.6464], ["O", 0.6172, 0.5774, 0.7797], ["O", 0.0004, 0.6007, 0.8247], ["O", 0.2587, 0.2563, 0.91], ["O", 0.9734, 0.6647, 0.685], ["Ge", 0.3855, 0.2096, 0.9078], ["O", 0.3299, 0.1556, 0.6478], ["Si", 0.5226, 0.5564, 0.8079], ["O", 0.9118, 0.9647, 0.8038], ["O", 0.4785, 0.6539, 0.908], ["O", 0.2188, 0.758, 0.7829], ["O", 0.7227, 0.1367, 0.685], ["Si", 0.5887, 0.378, 0.8534], ["Si", 0.0746, 0.8083, 0.7022], ["O", 0.4444, 0.8675, 0.81], ["O", 0.1506, 0.4054, 0.7059], ["Si", 0.7045, 0.3043, 0.8019], ["O", 0.7533, 0.5742, 0.6407], ["O", 0.851, 0.5748, 0.9187], ["O", 0.0563, 0.0315, 0.8844], ["Si", 0.7623, 0.5878, 0.7707], ["O", 0.2619, 0.644, 0.7347], ["O", 0.674, 0.8958, 0.6424], ["O", 0.661, 0.2818, 0.6437], ["Si", 0.0858, 0.2915, 0.8332], ["O", 0.193, 0.0547, 0.967], ["O", 0.9331, 0.1628, 0.84], ["Si", 0.5299, 0.1452, 0.7501], ["O", 0.9927, 0.5436, 0.8794], ["O", 0.8224, 0.8285, 0.9109], ["O", 0.9831, 0.8782, 0.7084], ["Si", 0.1188, 0.1977, 0.8911], ["O", 0.5004, 0.5109, 0.9602], ["Ge", 0.5154, 0.7406, 0.6689], ["O", 0.6545, 0.8041, 0.9583], ["O", 0.8387, 0.7041, 0.964], ["Si", 0.2526, 0.5735, 0.7036], ["O", 0.2066, 0.3116, 0.6424], ["Si", 0.8767, 0.59, 0.8846], ["Si", 0.9307, 0.9857, 0.7153], ["Si", 0.27, 0.0649, 0.7801], ["O", 0.0622, 0.8231, 0.9322], ["O", 0.7659, 0.4641, 0.7892], ["O", 0.0342, 0.5207, 0.7654], ["O", 0.3853, 0.9483, 0.6395], ["Si", 0.9422, 0.9096, 0.7744], ["O", 0.8258, 0.8967, 0.8565], ["O", 0.2323, 0.7864, 0.8431], ["Si", 0.9421, 0.6708, 0.9455], ["O", 0.1037, 0.4498, 0.8291], ["O", 0.949, 0.9718, 0.6424], ["O", 0.7358, 0.3673, 0.9655], ["O", 0.6167, 0.4547, 0.6909], ["Si", 0.6343, 0.5479, 0.6634], ["O", 0.0129, 0.601, 0.9645], ["Si", 0.9158, 0.8782, 0.8816], ["O", 0.7103, 0.9785, 0.9178], ["Si", 0.3454, 0.0228, 0.6645], ["O", 0.11, 0.9955, 0.7694], ["O", 0.8674, 0.9437, 0.7477], ["O", 0.694, 0.9792, 0.8227], ["O", 0.3547, 0.6673, 0.9606], ["O", 0.5773, 0.0487, 0.7331], ["O", 0.2026, 0.9146, 0.6809], ["Ge", 0.7877, 0.2981, 0.6678], ["O", 0.7716, 0.5572, 0.7371], ["Ge", 0.9884, 0.4758, 0.8014], ["O", 0.4154, 0.6665, 0.6382], ["O", 0.4669, 0.0908, 0.6881], ["Ge", 0.627, 0.2451, 0.942], ["O", 0.514, 0.8749, 0.6889], ["O", 0.4034, 0.6055, 0.6938], ["O", 0.2863, 0.9908, 0.8084], ["Si", 0.6971, 0.4234, 0.716], ["O", 0.3642, 0.4791, 0.7959], ["O", 0.5501, 0.0611, 0.9577], ["Si", 0.4096, 0.7297, 0.8888], ["O", 0.6453, 0.6926, 0.6719], ["O", 0.2521, 0.3311, 0.7484], ["Ge", 0.4807, 0.641, 0.9454], ["Si", 0.8442, 0.0013, 0.8306], ["O", 0.1828, 0.6265, 0.6794], ["O", 0.3072, 0.0311, 0.9164], ["Si", 0.8332, 0.0058, 0.6556], ["Si", 0.3267, 0.3028, 0.659], ["O", 0.8539, 0.2028, 0.9592], ["O", 0.8665, 0.1599, 0.6429], ["O", 0.9497, 0.4363, 0.6522], ["O", 0.1251, 0.2622, 0.8013], ["O", 0.4146, 0.8526, 0.9099], ["Si", 0.2684, 0.3259, 0.7827], ["O", 0.2709, 0.8713, 0.965], ["O", 0.7259, 0.4892, 0.8704], ["O", 0.8084, 0.3909, 0.7005], ["O", 0.8897, 0.7437, 0.7771], ["O", 0.2589, 0.6131, 0.8767], ["Si", 0.0413, 0.5997, 0.6639], ["Si", 0.5716, 0.0333, 0.6984], ["O", 0.5809, 0.2932, 0.7344], ["O", 0.1266, 0.2884, 0.9623], ["O", 0.6318, 0.2879, 0.8325], ["O", 0.0602, 0.1419, 0.7152], ["O", 0.5385, 0.4648, 0.833], ["Si", 0.5483, 0.8402, 0.8292], ["Si", 0.2908, 0.848, 0.8117], ["O", 0.9408, 0.7508, 0.8734], ["O", 0.4965, 0.2878, 0.9369], ["O", 0.1149, 0.7639, 0.7324], ["O", 0.0062, 0.2144, 0.9109]]}, "definitions": "The barrier for holes is the channel's valence edge less the insulator's, and that for electrons is the insulator's conduction edge less the channel's. By our own rule, the glass's valence edge passes over one filled level for every 20 anions, which in oxides usually puts it 0.2 to 0.7 eV under the highest, and with nitrogen can put it further. Its conduction edge passes over up to as many empty levels that are spread over fewer than ten atoms.", "run_times": ["r²SCAN and HSE06 on the channel's crystal (4 atoms): 11 s on 16 vCPUs (Intel Xeon).", "melt, quench and vibrations of the glass with PET-MAD, 6 runs (120 atoms): 2,476 to 2,564 s each on 4 vCPUs (AMD EPYC).", "r²SCAN relaxation of the glass in the DFT code, 5 runs (120 atoms): 98 to 581 s each on 16 vCPUs (AMD EPYC, Intel Xeon).", "levels of the glass in the DFT code, once with HSE06 and twice with dielectric-dependent PBE0, 5 runs (120 atoms): 268 to 457 s each on 16 vCPUs (AMD EPYC, Intel Xeon).", "r²SCAN relaxation of the glass in the DFT code, with no result: 325 s on 16 vCPUs (AMD EPYC).", "melt and quench of the insulator on the channel with PET-MAD, 10 runs (297 atoms): 1,249 to 1,980 s each on 16 vCPUs (AMD EPYC).", "r²SCAN relaxation of the stack in the DFT code, 10 runs (387 atoms): 276 to 650 s each on 16 vCPUs (AMD EPYC, Intel Xeon)."]}